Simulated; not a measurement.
{"formula": "YGa", "space_group": "Cmcm", "property": "relaxed structure and ground state", "method": {"name": "LDA", "program": "dft", "in_general": "The crystal is relaxed with density functional theory in a plane-wave PAW code, using LDA, the local density approximation, with spin. DFT starts from a learned potential's guess (PET-MAD or PET-OMat) where that lies near the starting structure, and from the starting structure too where the guess goes far. A few collinear magnetic orders are tried wherever a moment survives, and the relaxation keeps the starting symmetry unless such an order lowers it. All this is at 0 K, for perfectly ordered crystals, without zero-point energy, spin–orbit coupling, a Hubbard U or long-range dispersion forces.", "caveats": ["Its PAW files were made for PBE, and in tests two programs' LDA formation energies typically differed by 0.01 eV per atom, and by 0.02 in oxides."]}, "structure": {"cell": {"a": 4.23, "b": 10.668, "c": 3.973}, "sites": [["Y", "4c", 0, 0.1402, 0.25], ["Ga", "4c", 0, 0.4248, 0.25]], "relaxed_in": "LDA", "starting_structure": "a measured one from the Crystallography Open Database", "before_relaxation": {"space_group": "Cmcm", "cell": {"a": 4.302, "b": 10.86, "c": 4.073}, "sites": [["Y", "4c", 0, 0.138, 0.25], ["Ga", "4c", 0, 0.417, 0.25]]}}, "values": {"volume_Å3_per_atom": 22.41, "density_g_per_cm3": 5.88, "formation_energy_eV_per_atom": -0.712, "band_gap_eV": 0.0, "magnetic_order": "none"}, "measured": ["Measured at an unlisted temperature: a = 4.302 Å, b = 10.860 Å and c = 4.073 Å (Schob and Parthé, Acta Crystallographica 19, 214, 1965; COD 2310244). The relaxed volume is 5.8% smaller. In the measured cell, the relaxed fractional coordinates put every atom within 0.09 Å of its measured place."], "notes_on_the_results": {"notes": ["Relaxed YGa: space group Cmcm, 4 atoms in the primitive cell, 22.41 Å³ per atom, 5.88 g/cm³", "Neighbours: Y has 7 Ga (4 at 2.98, 1 at 3.04 and 2 at 3.12 Å) and 6 Y (2 at 3.59 and 4 at 3.73 Å). Ga has 2 Ga at 2.55 Å (102° apart) and 7 Y (4 at 2.98, 1 at 3.04 and 2 at 3.12 Å).", "Formation energy: −0.712 eV per atom, from hcp Y (space group P6_3/mmc) and α-Ga (space group Cmce).", "Magnetism: no moments. No lower state came from starting with parallel or opposed spins.", "Band gap (LDA): none, so it is a metal. The density of states at the Fermi level, averaged over about 0.1 eV, is 0.94 per eV per atom."]}, "run_times": {"this_calculation": ["LDA single point, 15 runs: from 3 s (4 atoms, 120 k-points, spin-polarised) to 15 s (8 atoms, 240 k-points, spin-polarised, light settings) on 4 vCPUs, summing to 2.2 min.", "LDA single point, 2 runs (8 atoms, 200 k-points, spin-polarised, light settings): 4 to 6 s each on 16 vCPUs.", "LDA relaxation (4 atoms, 400 k-points, 5 steps): 16 s on 4 vCPUs (Intel Xeon).", "LDA relaxation (4 atoms, 2,304 k-points, 5 steps): 17 s on 16 vCPUs (AMD EPYC).", "LDA single point with band energies (4 atoms, 480 k-points, bands at 401 k-points): 15 s on 4 vCPUs (Intel Xeon).", "Together these used 18 vCPU-minutes."]}}